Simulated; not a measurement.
{"formula": "Y3CuSiSe7", "space_group": "P6_3", "property": "orbital make-up of the electronic states", "method": {"name": "r²SCAN, with Löwdin's projections of the states", "program": "our DFT code", "known_error": "In our tests on 61 crystals, our DFT code and VASP agreed within 0.05 eV on a centre and 1 point on a share nine times in ten, but another choice of orbitals often changes a share by 10 to 60% of itself, and typically moves a centre by 0.1 eV, or by 0.3 for an early metal's d and 0.7 for a metal's p."}, "notes": ["Our DFT code projects the states on free atoms' orbitals, made orthogonal by Löwdin's method, and our own script averages over energy, so counts and shares are approximate.", "A shell's centre is the mean energy of the middle 80% of its filled states, over all its element's atoms, and its marks are the means around their 10% and 90% points. Its count includes its share of the bonds, so a formally empty shell has one too.", "Energies are from the valence-band top, and states are counted down to −12 eV, or −17 for Y 4d, Si 3p and Se 4p. A shell may have gaps between its marks, so its centre is a mean and needn't be a level. Weight in a distant band can pull a mark far out, and the centre too.", "The shares of the highest filled and the lowest empty state are means over any states that are degenerate with them. Those within 0.3 eV can differ, since a flatter band nearby can outweigh that state.", "The rest of the states lies in shells that aren't named, such as most elements' outer s, or in no orbital, as between the atoms. Most metals' empty p shells aren't projected on, so their neighbours' counts and shares take in part of that weight.", "The d shell of Y is wide enough to take in part of the neighbours' states, so its weight in the filled states can be too high.", "These states are calculated without spin–orbit coupling, which would split Se 4p.", "The remaining notes are on the crystal's structure and ground state.", "r²SCAN puts Cu's and Ag's filled d levels too high, so such a compound's gap is typically 0.6 to 1.1 eV too narrow, and can close."], "structure": {"cell": {"a": 10.311, "c": 6.033}, "sites": [["Y", "6c", 0.1344, 0.3565, 0], ["Cu", "2a", 0, 0, 0.4474], ["Si", "2b", "1/3", "2/3", 0.5906], ["Se", "2b", "1/3", "2/3", 0.2169], ["Se", "6c", 0.1002, 0.26, 0.4642], ["Se", "6c", 0.1013, 0.5784, 0.7429]], "relaxed_in": "r²SCAN", "starting_structure": "a calculated one from the Materials Project"}, "values": {"filled_shells": {"Y 4d": {"electrons_per_atom": 1.8, "centre_eV": null, "lower_mark_eV": null, "upper_mark_eV": -0.9}, "Cu 3d": {"electrons_per_atom": 9.7, "centre_eV": -1.77, "lower_mark_eV": -3.3, "upper_mark_eV": -0.6}, "Si 3p": {"electrons_per_atom": 2.3, "centre_eV": null, "lower_mark_eV": null, "upper_mark_eV": -2.5}, "Se 4p": {"electrons_per_atom": 4.7, "centre_eV": -2.64, "lower_mark_eV": -4.8, "upper_mark_eV": -0.8}}, "shares_within_0.3_eV_of_the_valence_band_top_percent": {"Se 4p": 64, "Cu 3d": 25, "Y 4d": 8, "the rest": 3}, "shares_within_0.3_eV_of_the_conduction_band_bottom_percent": {"Y 4d": 80, "Se 4p": 5, "Si 3p": 2, "the rest": 12}, "shares_of_the_highest_filled_state_percent": {"Se 4p": 69, "Cu 3d": 22, "Y 4d": 5, "Si 3p": 1, "the rest": 3}, "shares_of_the_lowest_empty_state_percent": {"Y 4d": 81, "Se 4p": 3, "Si 3p": 3, "the rest": 12}}, "ground_state": {"method": "r²SCAN", "program": "our DFT code", "energy_above_hull_meV_per_atom": 0, "magnetic_order": "none"}, "notes_on_the_results": {"notes": ["Part of Y 4d lies far down, among the s bands, which pull its lower mark down to −11.1 eV, and can pull its centre too, which comes out at −3.27 eV, so neither is given as a value.", "Part of Si 3p lies far down, among the s bands, which pull its lower mark down to −13.1 eV, and can pull its centre too, which comes out at −6.38 eV, so neither is given as a value."]}, "run_times": {"this_property": ["Our DFT code, r²SCAN single point with density of states (24 atoms, 36 k-points, 441-point k-mesh for the density of states): 68 s on 16 vCPUs (AMD EPYC)."]}}